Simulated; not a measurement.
{"formula": "Ni9Sn2Te", "space_group": "P4/mmm", "property": "Bader charges", "method": {"name": "r²SCAN, with Bader's analysis of the density", "program": "our DFT code", "known_error": "In our tests on over 100 crystals, our DFT code's and VASP's mean charges of an element differed by 0.01 e in the median, and by about 0.3 e at most, in perchlorates, where our DFT code's match a calculation with all the electrons."}, "notes": ["Sites are numbered by element in the order of the structure's list, and are given only where an element's atoms differ by 0.05 e or more.", "A Bader charge is not an oxidation state: in a salt it's usually smaller, and in an alloy it also counts how the atoms share the space.", "Our own script averages the atoms' charges, and gives any maximum of the density on a bond between two like atoms of a non-metal or metalloid to those atoms.", "Electrons between the atoms, as in an electride, count as an atom's unless the density has a maximum there.", "The values leave out spin–orbit coupling."], "caution": "The crystal's structure or ground state is in some doubt; see the notes after the results.", "structure": {"cell": {"a": 3.696, "c": 11.078}, "sites": [["Ni", "1a", 0, 0, 0], ["Ni", "2e", 0, 0.5, 0.5], ["Ni", "2g", 0, 0, 0.3318], ["Ni", "4i", 0, 0.5, 0.1663], ["Sn", "2h", 0.5, 0.5, 0.335], ["Te", "1c", 0.5, 0.5, 0]], "relaxed_in": "r²SCAN", "starting_structure": "a calculated one from the Alexandria database"}, "values": {"mean_charges_e": {"Ni": -0.13, "Sn": 0.56, "Te": 0.03}, "charges_of_unlike_sites_e": {"Ni1": -0.02, "Ni2": -0.19, "Ni3": -0.18, "Ni4": -0.1}, "mean_basin_volumes_Å3": {"Ni": 11.6, "Sn": 14.9, "Te": 17.5}}, "ground_state": {"method": "r²SCAN", "program": "our DFT code", "energy_above_hull_meV_per_atom": 81, "magnetic_order": "none", "kind_of_order_is_decided_in_this_method": false}, "notes_on_the_results": {"notes": ["The remaining notes are on the crystal's structure and ground state.", "The magnetic order is undecided, since the lowest states are too close to rank with confidence."]}, "run_times": {"this_property": ["Our DFT code, r²SCAN single point with Bader charges (12 atoms, 588 k-points): 30 s on 4 vCPUs (AMD EPYC)."]}}